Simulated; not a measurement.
{"formula": "B8O", "space_group": "Cm", "property": "band gap", "method": {"name": "HSE06, without phonons or spin–orbit coupling, but for the values that name the coupling", "program": "dft", "known_error": "In our tests on 150 semiconductors to which it gave 1 to 4 eV, HSE06 missed the measured gap by 0.3 eV on average, and was up to about 1 eV too narrow in ionic ones."}, "notes": ["Whether the gap is direct is left open, since the calculated cell is nearly 2 copies of a smaller one, whose bands it folds together."], "values": {"band_gap_eV": 3.15, "gap_type": null, "least_direct_gap_eV": null, "band_gap_with_spin_orbit_eV": 3.15}, "structure": {"cell": {"a": 8.77, "b": 5.301, "c": 9.117, "beta": 110.2}, "sites": [["B", "2a", 0, 0, 0], ["B", "2a", 0.0739, 0, 0.655], ["B", "2a", 0.2031, 0, 0.9864], ["B", "2a", 0.3724, 0, 0.1438], ["B", "2a", 0.4973, 0, 0.4758], ["B", "2a", 0.5792, 0, 0.1527], ["B", "2a", 0.7053, 0, 0.4829], ["B", "2a", 0.8664, 0, 0.6534], ["B", "4b", 0.0023, 0.2204, 0.2065], ["B", "4b", 0.0751, 0.2609, 0.9216], ["B", "4b", 0.0768, 0.2349, 0.4134], ["B", "4b", 0.2022, 0.1659, 0.8186], ["B", "4b", 0.2068, 0.3305, 0.3138], ["B", "4b", 0.3672, 0.3344, 0.8245], ["B", "4b", 0.3714, 0.1698, 0.3094], ["B", "4b", 0.4949, 0.2373, 0.7179], ["O", "2a", 0.1029, 0, 0.5047], ["O", "2a", 0.4654, 0, 0.6264], ["O", "2a", 0.6107, 0, 0.0067]], "relaxed_in": "r²SCAN", "starting_structure": "a calculated one from the Materials Project"}, "ground_state": {"method": "r²SCAN", "program": "dft", "energy_above_hull_meV_per_atom": 20, "band_gap_eV": 2.45, "magnetic_order": "none"}, "notes_on_the_results": {"notes": ["Spin–orbit coupling doesn't change the gap in r²SCAN on this structure, and so is taken not to change HSE06's."]}, "run_times": {"this_property": ["HSE06 single point with band energies (27 atoms, 63 k-points, bands at 7 k-points): 19 s on 16 vCPUs (AMD EPYC 9R45).", "r²SCAN+SOC single point with band energies (27 atoms, 63 k-points, with a search for the band edges over many further k-points): 50 s on 16 vCPUs (AMD EPYC).", "Together these used 18 vCPU-minutes.", "Of these, the runs added for a study of the band edges with spin–orbit coupling (methods run: r²SCAN+SOC) used 13 vCPU-minutes.", "A calculation may also rest on runs that weren't added for it."]}}